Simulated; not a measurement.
{"formula": "KTlRuO4", "space_group": "P-1", "property": "magnetic ground state among collinear orders", "method": {"name": "r²SCAN+rVV10", "program": "dft", "known_error": "On insulators without a U in our tests, it told rightly whether a magnet has a net moment or is an antiferromagnet in 124 of 135, missed measured ordered moments by 0.4 μB on average, and gave an order to 9 of 22 that really have none. Its competing phases and elements may have used any of our builds. Put on one zero, their energies agreed within 0.13 meV per atom in nine of ten, but about one magnetic run in fifty ended in another state."}, "notes": ["The moments are spins alone, and a site's is that within a sphere whose radius is about 0.4 of its atom's shortest bond. That holds only a third to three quarters of a 4d or 5d ion's spin.", "A label such as O2 counts that element's sites, in the structure's order.", "The values with spin–orbit coupling rest on a further run, with no atom moved and the spins started along c. All the others leave it out.", "Without a U, the gap in r²SCAN+rVV10 of a compound with moments on an open d shell can be several times too narrow.", "The magnetic orders were compared without spin–orbit coupling, which is strong on Ru, and can change which is lowest."], "caution": "Some of these results are doubtful; see the notes after them.", "structure": {"cell": {"a": 5.878, "b": 6.726, "c": 7.025, "alpha": 100.94, "beta": 114.12, "gamma": 105.05}, "sites": [["K", "2i", 0.0838, 0.2623, 0.3662], ["Tl", "2i", 0.3944, 0.2554, 0.019], ["Ru", "2i", 0.2588, 0.7848, 0.3139], ["O", "2i", 0.0681, 0.392, 0.7356], ["O", "2i", 0.1328, 0.8738, 0.0854], ["O", "2i", 0.3447, 0.9701, 0.5804], ["O", "2i", 0.4047, 0.5874, 0.2971]], "relaxed_in": "r²SCAN+rVV10", "starting_structure": "a calculated one from the Alexandria database"}, "values": {"magnetic_order": "antiferromagnetic", "kind_of_order_is_decided_in_this_method": true, "net_moment_μB_per_formula_unit": 0.0, "site_moments_μB": {"Ru": [0.77, -0.77], "O2": [0.13, -0.13], "O3": [0.04, -0.04], "O4": [0.14, -0.14], "O1": [0.27, -0.27]}, "with_spin_orbit": {"sizes_of_spin_moments_μB": {"Ru": 0.77, "O": {"from": 0.04, "to": 0.27}}}, "without_it_on_the_same_k_points": {"sizes_of_spin_moments_μB": {"Ru": 0.77, "O": {"from": 0.04, "to": 0.27}}}, "list_of_orders": [{"order": "the ground state's order (spins opposed in all of the Ru–Ru pairs at 3.17 Å, all at 4.47 Å, all at 5.72 Å and all at 5.74 Å)", "energy_meV_per_magnetic_atom": -30}, {"order": "spins opposed in all of the Ru–Ru pairs at 3.17 Å, none at 4.47 Å, none at 5.72 Å and none at 5.74 Å", "energy_meV_per_magnetic_atom": -25}, {"order": "spins opposed in all of the Ru–Ru pairs at 3.17 Å, all at 4.47 Å, none at 5.72 Å and all at 5.74 Å", "energy_meV_per_magnetic_atom": -23}, {"order": "spins opposed in all of the Ru–Ru pairs at 3.17 Å, none at 4.47 Å, all at 5.72 Å and none at 5.74 Å", "energy_meV_per_magnetic_atom": -23}, {"order": "parallel spins", "energy_meV_per_magnetic_atom": 0}]}, "ground_state": {"method": "r²SCAN+rVV10", "program": "dft", "energy_above_hull_meV_per_atom": 52}, "notes_on_the_results": {"notes": ["By their coarse meshes of k-points, the list's energies can be several meV off.", "The crystal's relaxation began in space group P2_1/m with 14 atoms in the primitive cell, and didn't keep that symmetry.", "Spins are opposed in all of the Ru–Ru pairs at 3.17 Å and in all at 4.47 Å. The spins form alternating (010) layers, 2.6 to 3.5 Å apart.", "This is the lowest state found from 32 collinear starts. The list's distances and energies, per Ru, are from rougher runs with fewer k-points, on one structure close to the final one. With the two compared states relaxed and with the full k-points, this state lies 20 meV per Ru below parallel spins. The list leaves out further states, from −18.3 up.", "Parallel spins gain 511 meV per Ru by a distortion that changes the crystal's symmetry, to which an opposed order led, and the comparison allows for that."]}}